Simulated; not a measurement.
{"formula": "CaC12", "space_group": "P6/mmm", "property": "one free layer's structure and bands, and the energy to peel it off the crystal", "method": {"name": "r²SCAN+rVV10", "program": "dft", "known_error": "In our tests its exfoliation energies lay within the wide scatter of measurements for three crystals and 35% under the one measurement for a fourth, and of gapless layers only graphene has been compared, whose work function it put 0.3 eV too low."}, "notes": ["The layer's values leave out spin–orbit coupling.", "The shortest contact between the crystal's layers is C–C.", "The layer was relaxed with about 14 Å of vacuum between its images, keeping its symmetry, and wasn't tested for distortions or unstable vibrations. Its cell is converged to about 0.3% by its stress, with any steps made between relaxations in fixed cells.", "The space group and the ground state are the bulk crystal's, as are the sizes of the errors in the later notes, though their warnings about the method hold for the layer too."], "structure": {"free_layer": {"layer_group_in_its_standard_setting": "p6/mmm", "cell": {"a": 4.287, "b": 4.287, "gamma": 120.0}, "columns": ["element", "x", "y", "height_Å"], "atoms": [["Ca", 0.0, 0.0, 0.0], ["C", 0.0, 0.3331, -2.269], ["C", 0.0, 0.6669, -2.269], ["C", 0.3331, 0.0, -2.269], ["C", 0.3331, 0.3331, -2.269], ["C", 0.6669, 0.0, -2.269], ["C", 0.6669, 0.6669, -2.269], ["C", 0.0, 0.3331, 2.269], ["C", 0.0, 0.6669, 2.269], ["C", 0.3331, 0.0, 2.269], ["C", 0.3331, 0.3331, 2.269], ["C", 0.6669, 0.0, 2.269], ["C", 0.6669, 0.6669, 2.269]], "relaxed_in": "r²SCAN+rVV10"}, "bulk_crystal": {"cell": {"a": 4.287, "c": 7.743}, "sites": [["Ca", "1a", 0, 0, 0], ["C", "12n", 0.3331, 0, 0.293]], "relaxed_in": "r²SCAN+rVV10", "starting_structure": "a calculated one, made by putting other elements into a structure from the Materials Project or the Crystallography Open Database and relaxing it with the learned potential PET-OMat"}}, "values": {"exfoliation_energy_meV_per_Å2": 29.2, "exfoliation_energy_meV_per_atom": 36, "layer_band_gap_eV": 0.0, "layer_states_at_fermi_level_per_eV_per_atom": 0.18, "layer_work_function_eV": 3.54, "layer_magnetic_order": "none", "layer_thickness_between_outermost_nuclei_Å": 4.54, "layer_strain_when_freed_percent": 0.0, "layer_spacing_in_the_crystal_Å": 7.74, "shortest_contact_between_layers_Å": 3.21}, "ground_state": {"method": "r²SCAN+rVV10", "program": "dft", "energy_above_hull_meV_per_atom": 28, "magnetic_order": "none"}, "run_times": {"this_property": ["r²SCAN+rVV10 single point, 5 runs (13 atoms, 1,521 k-points): 6 to 16 s each on 16 vCPUs (AMD EPYC), summing to 58 s.", "r²SCAN+rVV10 single point (13 atoms, 169 k-points, cell with vacuum): 14 s on 4 vCPUs (AMD EPYC).", "r²SCAN+rVV10 relaxation in a fixed cell, 2 runs (13 atoms, 169 k-points, cell with vacuum): 6 s (2 steps) and 9 s (5 steps) on 16 vCPUs (AMD EPYC).", "r²SCAN+rVV10 single point with band energies (13 atoms, 169 k-points, bands at 90 k-points, cell with vacuum): 9 s on 16 vCPUs (AMD EPYC).", "Together these used 23 vCPU-minutes."]}}